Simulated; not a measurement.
{"formula": "Sr4PtIn", "space_group": "C2/c", "property": "electric field gradients and quadrupole couplings", "method": {"name": "r²SCAN", "program": "dft", "known_error": "These runs use's own PAW data, which differ from the ground state's."}, "notes": ["The gradients are for atoms at rest. Vzz is the tensor's principal value of largest size. A coupling is the size of eQVzz/h, for the isotope's tabulated quadrupole moment Q (Stone, IAEA, INDC(NDS)-0833, 2021). A site's number counts its element's sites in the structure's order.", "Spin–orbit coupling is left out, which can move the gradients at and beside Pt and In. In our tests it moved some heavy elements' by next to nothing, and Bi's in Bi₂Se₃ by over half.", "We haven't compared a gradient at Pt with measurement, so the known error doesn't cover it."], "caution": "Some of these results are doubtful; see the notes after them.", "structure": {"cell": {"a": 9.284, "b": 14.068, "c": 7.102, "beta": 105.44}, "sites": [["Sr", "8f", 0.1066, 0.1641, 0.035], ["Sr", "8f", 0.2088, 0.4255, 0.4179], ["Pt", "4e", 0, 0.0022, 0.25], ["In", "4e", 0, 0.6363, 0.25]], "relaxed_in": "r²SCAN", "starting_structure": "a calculated one from the Alexandria database"}, "values": {"sites": {"Sr1": {"Vzz_1e21_V_per_m2": -4.19, "asymmetry": 0.91, "isotope": "87Sr", "quadrupole_coupling_size_MHz": 30.9, "highest_NQR_line_MHz": 4.79}, "Sr2": {"Vzz_1e21_V_per_m2": -3.15, "asymmetry": 0.5, "isotope": "87Sr", "quadrupole_coupling_size_MHz": 23.2, "highest_NQR_line_MHz": 3.79}, "Pt": {"Vzz_1e21_V_per_m2": 12.9, "asymmetry": 0.61, "Vzz_axis": "along b"}, "In": {"Vzz_1e21_V_per_m2": 7.86, "asymmetry": 0.59, "isotope": "115In", "quadrupole_coupling_size_MHz": 147, "highest_NQR_line_MHz": 23.8}}}, "ground_state": {"method": "r²SCAN", "program": "dft", "energy_above_hull_meV_per_atom": 70, "magnetic_order": "none"}, "notes_on_the_results": {"notes": ["By Löwdin's projections in the DFT code, Pt's d orbitals hold 9.20 electrons, and dxy + dx²−y² − (dxz + dyz)/2 − dz² is +0.02, with z along the axis of Vzz. These counts move charge from anions to cations, so they compare only between sites with like neighbours, and to about 0.03 electron. A positive imbalance makes Vzz more positive, but uneven p orbitals, which aren't counted, often outweigh it.", "The gradient at Pt is what is left of large parts that cancel.", "At Sr1, Sr2 and In, a coarser mesh of k-points may change the gradient by up to a quarter, or by 0.04 × 10²¹ V/m² where it is small.", "Where the asymmetry is near 1, Vzz's sign and axis say little."]}, "run_times": {"this_property": ["r²SCAN single point with electric field gradients (12 atoms, 480 k-points): 1.7 min on 4 vCPUs (Intel Xeon).", "r²SCAN single point with electric field gradients on a coarser k-mesh as a check (12 atoms, 216 k-points): 77 s on 4 vCPUs (Intel Xeon).", "r²SCAN single point (12 atoms, 216 k-points): 45 s on 16 vCPUs (Intel Xeon).", "Together these used 24 vCPU-minutes."]}}